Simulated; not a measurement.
{"material": "amorphous Sn₅₁Zn₄₉ oxide", "nominal_atomic_percent": {"O": 60.16, "Sn": 20.32, "Zn": 19.52}, "how_its_cells_were_made": "The learned potential PET-MAD-S 1.6 cooled 6 melts of about 98 atoms (starting temperature 3300 to 3700 K) at 73 to 82 K/ps, with its pressure corrected to DFT's, to 45% of their starting temperature, and then to 300 K in a few ps. VASP, in r²SCAN+rVV10 without spin, then relaxed each glass's atoms and volume at 0 K. Springs kept the hot anions from pairing. So fast a quench leaves more disorder than a real glass has, and the composition may really crystallise or unmix.", "cell": "Number 3 of 6. One cell's values scatter about the glass's.", "atoms_in_the_cell": {"O": 60, "Sn": 20, "Zn": 20}, "structure": {"method": "A learned potential's quench, last relaxed in r²SCAN+rVV10 by our DFT code.", "cubic_cell_side_angstrom": 10.751, "positions_angstrom": {"O": [[1.42, 6.32, 8.25], [2.04, 0.79, 3.0], [4.49, 4.31, 0.33], [6.96, 2.78, 10.2], [3.92, 9.85, 1.67], [1.29, 10.5, 0.69], [4.0, 7.94, 4.0], [1.31, 4.85, 0.05], [1.82, 7.59, 0.46], [4.59, 1.53, 10.69], [7.49, 8.34, 0.61], [5.53, 10.75, 4.88], [4.63, 7.06, 9.07], [0.46, 1.12, 6.78], [9.47, 9.77, 1.82], [8.29, 0.43, 9.57], [0.47, 3.99, 7.02], [2.24, 2.3, 0.38], [2.66, 4.72, 5.22], [7.49, 7.63, 8.45], [9.23, 6.1, 6.81], [1.29, 8.58, 2.99], [5.29, 2.61, 5.56], [4.73, 7.44, 1.19], [2.38, 3.45, 2.92], [10.71, 3.0, 4.48], [6.64, 0.34, 1.15], [9.65, 7.14, 1.12], [2.86, 1.92, 5.41], [4.78, 1.99, 2.69], [7.93, 6.4, 3.09], [8.54, 10.66, 6.84], [0.03, 10.57, 4.43], [10.46, 4.57, 2.39], [0.62, 8.81, 6.64], [2.44, 9.13, 8.99], [5.75, 8.85, 6.95], [8.35, 4.34, 4.71], [10.02, 1.62, 1.56], [5.86, 1.33, 7.82], [4.28, 6.36, 6.51], [6.54, 4.78, 7.76], [3.39, 9.92, 6.51], [2.15, 6.04, 2.55], [0.05, 6.35, 4.54], [0.25, 0.13, 9.14], [2.98, 1.23, 8.04], [10.07, 8.14, 9.31], [7.17, 5.67, 10.45], [6.72, 7.03, 5.45], [9.54, 5.27, 9.47], [8.45, 2.89, 7.6], [6.57, 9.07, 3.02], [9.07, 8.49, 4.41], [4.96, 4.8, 3.57], [7.44, 3.43, 2.19], [10.44, 2.7, 9.39], [5.59, 9.77, 9.73], [2.64, 3.92, 8.47], [8.23, 1.28, 3.83]], "Sn": [[9.55, 1.16, 8.05], [5.73, 9.21, 0.98], [0.52, 1.48, 10.7], [5.63, 8.75, 4.86], [1.66, 10.31, 7.53], [7.84, 4.22, 9.2], [6.29, 0.92, 9.76], [0.53, 6.14, 1.31], [0.66, 4.54, 8.94], [4.41, 0.9, 6.42], [1.07, 4.69, 3.96], [8.56, 7.13, 10.09], [8.38, 8.22, 2.45], [9.15, 2.99, 3.13], [8.72, 6.47, 4.95], [3.03, 7.96, 2.18], [3.92, 3.21, 4.19], [0.49, 10.37, 2.53], [5.96, 6.73, 7.45], [3.37, 1.03, 1.55]], "Zn": [[3.54, 2.64, 9.52], [5.24, 6.03, 10.66], [0.48, 8.37, 4.8], [1.87, 2.62, 7.06], [2.84, 4.26, 1.23], [7.52, 9.4, 7.78], [1.09, 1.4, 4.75], [10.55, 7.33, 7.57], [9.51, 4.07, 6.27], [0.76, 9.05, 10.19], [8.54, 0.42, 0.87], [4.09, 6.12, 4.64], [8.94, 10.59, 4.97], [6.81, 4.87, 3.32], [6.41, 0.94, 3.31], [2.78, 5.39, 7.12], [2.69, 7.18, 9.44], [5.85, 3.18, 1.09], [6.62, 3.01, 6.81], [4.32, 9.11, 8.36]]}}, "density": {"method": "The volume that VASP's r²SCAN+rVV10 gave after the learned potential's quench.", "known_error": "It was 4% from the measured density (root mean square) in 45 oxide glasses and dense films.", "g_per_cm3": 6.2}, "thermal_conductivity": {"method": "Calculated by the harmonic theory of Allen and Feldman, in r²SCAN+rVV10 without spin, by our plane-wave PAW DFT code. That relaxed the cell's atoms again at its volume, to 0.003 eV/Å, and found its force constants by perturbation theory, at 500 eV and Γ. They were interpolated to 4×4×4 wavevectors, with the long-ranged forces of the Born charges. A mode's diffusivity sums its couplings to the others by the heat flux, and we gave that sum's delta function a Gaussian's standard deviation of 0.99 meV, which is four spacings of the lower half of the modes. The modes have Bose–Einstein statistics, and the structure is frozen at every temperature. Anharmonicity, the long free paths of sound waves, any electrons' heat and a film's interfaces are left out.", "known_error": "It usually reads low, and it failed its check on films. For about 55 bulk oxide glasses at room temperature, it gave a median 0.8 of the measured value, and 0.65 to 1.1 for eight in ten. About a quarter of those were measured as diffusivities, which we multiplied by our own heat capacities. For 19 oxide and nitride films the median was 0.8 too, but that range was 0.5 to 1.6, and it predicted the changes between one laboratory's films no better than assuming none. In–Zn and In–Ga–Zn oxides read 0.45 to 0.75, and no oxide of Hf or Zr could be checked. Other temperatures are nearly unchecked, and the cold values can be much lower still, as Si₃N₄'s was at 100 K.", "at_300_k_w_per_m_k": 0.825, "along_x_y_and_z_at_300_k_w_per_m_k": [0.896, 0.79, 0.79], "by_temperature_w_per_m_k": {"100 K": 0.461, "150 K": 0.608, "200 K": 0.708, "250 K": 0.777, "300 K": 0.825, "400 K": 0.885, "500 K": 0.917, "600 K": 0.936}}, "dielectric_response": {"method": "Perturbation theory in r²SCAN+rVV10 by our DFT code, on a shifted 2×2×2 mesh, with the ions' part from the harmonic modes at Γ. One soft mode can dominate that part in a cell.", "known_error": "These weren't themselves checked against measurements. In 356 oxide cells both constants were a median 2% above those of a method in VASP, whose static constant erred by about 25% against measured oxides. That one was 1.6 to 1.8 times too high for five of nine films with much La or Zr, and only 0.4 to 0.6 of the four highest measured constants, those of Nb₂O₅, SrTa₂O₆, LaLuO₃ and a bismuth borate.", "electronic_dielectric_constant": 4.22, "static_dielectric_constant": 14.0, "mean_born_charges_e": {"O": -2.07, "Sn": 4.02, "Zn": 2.19}}, "run_times": ["r²SCAN+rVV10 relaxation, perturbation theory with a field and Allen–Feldman sums in our DFT code (100 atoms): 672 s on 16 vCPUs (AMD EPYC)."]}